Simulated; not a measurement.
{"formula": "Pt2Bi", "space_group": "C2/m", "property": "plasma frequency and Fermi velocity", "method": {"name": "r²SCAN", "program": "The DFT code and BoltzTraP2 26.3.1", "known_error": "In our tests on 28 metals, its plasma frequencies missed the measured ones by 13% in the median and were mostly too high, most of all in the magnets Fe and FeSn, at 1.7 and 2.6 times the measured."}, "notes": ["BoltzTraP2 interpolated the bands from 1214 irreducible k-points. The sums over the Fermi surface are at 300 K, without spin–orbit coupling. The plasma frequency is Drude's, unscreened. All electrons are taken to have one mean free path λ, which isn't calculated. Correlations that make electrons heavier are left out."], "structure": {"cell": {"a": 8.314, "b": 4.164, "c": 7.547, "beta": 105.67}, "sites": [["Pt", "4i", 0.0838, 0, 0.1941], ["Pt", "4i", 0.3645, 0, 0.0639], ["Bi", "4i", 0.1972, 0, 0.6718]], "relaxed_in": "r²SCAN", "starting_structure": "a calculated one from the Alexandria database"}, "values": {"plasma_frequency_eV": 4.89, "rms_fermi_velocity_1e5_m_per_s": 6.14, "resistivity_times_mean_free_path_1e-16_ohm_m2": 13.3, "lowest_plasma_frequency_eV": 4.19, "highest_plasma_frequency_eV": 5.38, "resistivity_times_mean_free_path_along_best_axis_1e-16_ohm_m2": 11.3, "resistivity_times_mean_free_path_along_worst_axis_1e-16_ohm_m2": 17.8}, "ground_state": {"method": "r²SCAN", "program": "dft", "energy_above_hull_meV_per_atom": 60, "magnetic_order": "none"}, "notes_on_the_results": {"notes": ["The plasma frequency is 5.38 eV at 3° from a, 5.01 along b and 4.19 at 3° from the normal to the ab plane, with a root mean square of 4.89. On their own k-mesh, these sums have 0.51 states per eV and atom at the Fermi level.", "The resistivity times λ is 11.3 × 10⁻¹⁶ Ω m² along a, 12.5 along b and 17.8 normal to the ab plane, with a harmonic mean of 13.3."]}, "run_times": {"this_property": ["r²SCAN single point with band energies (6 atoms, 384 k-points, bands at 164 k-points): 22 s on 4 vCPUs (AMD EPYC).", "r²SCAN single point with band energies, 4 runs (6 atoms, 384 k-points): from 9 s (bands at 513 k-points) to 16 s (bands at 1,214 k-points) on 16 vCPUs (AMD EPYC), summing to 47 s.", "BoltzTraP2, band interpolation and Boltzmann transport, 3 runs (6 atoms, 5 bands): from 8 s (164 irreducible k-points) to 13 s (1,214 irreducible k-points) on 4 vCPUs (AMD EPYC), summing to 30 s.", "Together these used 16 vCPU-minutes."]}}